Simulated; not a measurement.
{"formula": "Ti3O5(OH)2", "space_group": "C2/m", "property": "relaxed structure and ground state", "method": {"name": "revPBE+D3", "program": "dft", "in_general": "The crystal is relaxed with density functional theory in a plane-wave PAW code, using revPBE+D3, with spin. That is revPBE, a GGA functional, with the D3(BJ) correction for dispersion forces. DFT starts from a learned potential's guess (PET-MAD or PET-OMat) where that lies near the starting structure, and from the starting structure too where the guess goes far. A few collinear magnetic orders are tried wherever a moment survives, and the relaxation keeps the starting symmetry unless such an order lowers it. All this is at 0 K, for perfectly ordered crystals, without zero-point energy, spin–orbit coupling or a Hubbard U."}, "structure": {"cell": {"a": 15.797, "b": 3.733, "c": 9.497, "beta": 98.22}, "sites": [["Ti", "4i", 0.1222, 0, 0.3496], ["Ti", "4i", 0.1727, 0, 0.0158], ["Ti", "4i", 0.2278, 0, 0.7154], ["O", "4i", 0.0118, 0, 0.3578], ["O", "4i", 0.0771, 0, 0.1161], ["O", "4i", 0.1311, 0, 0.8321], ["O", "4i", 0.1687, 0, 0.5451], ["O", "4i", 0.2403, 0, 0.2446], ["O", "4i", 0.2941, 0, 0.9552], ["O", "4i", 0.3469, 0, 0.6692], ["H", "4i", 0.0152, 0, 0.1021], ["H", "4i", 0.0444, 0, 0.7033]], "relaxed_in": "revPBE+D3", "starting_structure": "a calculated one from the Materials Project", "before_relaxation": {"space_group": "C2/m", "cell": {"a": 16.74, "b": 3.778, "c": 9.507, "beta": 100.28}, "sites": [["Ti", "4i", 0.1271, 0, 0.3397], ["Ti", "4i", 0.1771, 0, 0.007], ["Ti", "4i", 0.2311, 0, 0.7113], ["O", "4i", 0.0217, 0, 0.3448], ["O", "4i", 0.0868, 0, 0.1059], ["O", "4i", 0.1393, 0, 0.8204], ["O", "4i", 0.1746, 0, 0.5368], ["O", "4i", 0.2386, 0, 0.2476], ["O", "4i", 0.2925, 0, 0.9601], ["O", "4i", 0.3452, 0, 0.6755], ["H", "4i", 0.0282, 0, 0.0948], ["H", "4i", 0.037, 0, 0.6942]]}}, "values": {"volume_Å3_per_atom": 11.55, "density_g_per_cm3": 3.09, "formation_energy_eV_per_atom": -2.345, "band_gap_eV": 3.15, "least_direct_gap_eV": 3.19, "magnetic_order": "none"}, "notes_on_the_results": {"notes": ["Relaxed Ti₃O₅(OH)₂: space group C2/m, 24 atoms in the primitive cell, 11.55 Å³ per atom, 3.09 g/cm³", "Neighbours: Ti1 has 6 O (4 at 1.76 to 1.94 and 2 at 2.23 to 2.24 Å) [TiO₆ octahedron, uneven bonds, angles 74 to 106°]. Ti2 has 6 O at 1.77 to 2.28 Å [TiO₆ octahedron, uneven bonds, angles 78 to 106°]. Ti3 has 6 O (5 at 1.75 to 2.01 and 1 at 2.37 Å) [TiO₆ octahedron, uneven bonds, angles 75 to 106°]. O1 has 1 H at 0.99 Å and 1 Ti at 1.76 Å. O2 has 1 H at 0.97 Å and 2 Ti at 1.90 and 2.23 Å (Ti–O–Ti 110°). O3 has 1 H at 1.70 Å on another atom and 2 Ti at 1.77 and 2.01 Å (Ti–O–Ti 110°). O4 has 2 Ti at 1.75 and 1.90 Å (171° apart). O5 has 4 Ti (2 at 1.96, 1 at 2.24 and 1 at 2.28 Å, the nearest two 145° apart). O6 has 4 Ti (2 at 1.95, 1 at 2.08 and 1 at 2.37 Å). O7 has 3 Ti (2 at 1.94 and 1 at 1.99 Å). H1 has 1 O at 0.97 Å, and faces 1 O at 2.36 Å (O–H···O 127°). H2 has 1 O at 0.99 Å, and faces 1 O at 1.70 Å (O–H···O 170°). The shortest Ti–Ti distance is 3.10 Å.", "The strongest bonds, judged by their lengths, form layers, and the shortest contact between those is O–H at 1.70 Å. Between atoms other than H it is O–O at 2.68 Å.", "DFT ends in this structure both from the starting structure and from a learned potential's guess.", "Formation energy: −2.345 eV per atom, from ω-Ti (space group P6/mmm; revPBE+D3 puts this form 19 meV per atom lower than hcp Ti), O₂ molecules and H₂ molecules.", "Magnetism: no moments survive from a start with parallel spins.", "Band gap (revPBE+D3): 3.15 eV, indirect, from a point near k = (0.28, 0.13, 0.21) to the zone-boundary point k = (1, 0, 0). The least direct gap is 3.19 eV, at a point near k = (0.29, 0, 0.22). Here k is in the reciprocal axes of the conventional cell."]}, "run_times": {"this_calculation": ["revPBE+D3 single point, 2 runs (24 atoms, 36 k-points, spin-polarised): 12 s each on 4 vCPUs (AMD EPYC).", "revPBE+D3 relaxation, 2 runs (24 atoms): 7 s (36 k-points, 11 steps) and 7 s (144 k-points, 2 steps) on 16 vCPUs (AMD EPYC).", "revPBE+D3 relaxation, 2 runs (24 atoms, 24 k-points): 14 s (8 steps) and 14 s (3 steps) on 4 vCPUs (AMD EPYC).", "revPBE+D3 single point with band energies (24 atoms, 36 k-points, bands at 89 k-points): 8 s on 16 vCPUs (Intel Xeon).", "revPBE+D3 single point with band energies, 2 runs (24 atoms, 36 k-points): 8 s (bands at 15 k-points) and 9 s (bands at 32 k-points) on 4 vCPUs (AMD EPYC).", "s-dftd3, D3 dispersion energies at several volumes (24 atoms): 1 s on 4 vCPUs (AMD EPYC).", "Together these used 11 vCPU-minutes."]}}